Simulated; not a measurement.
{"formula": "NbN", "space_group": "P-6m2", "property": "core-level binding energy in X-ray photoemission", "of": {"line": "Nb 3d5/2"}, "method": {"name": "HSE06 without the valence electrons' spin–orbit coupling, with a core electron lifted to the Fermi level on one atom in a supercell of 54 atoms, and the valence electrons relaxed (ΔSCF)", "program": "dft", "known_error": "In our tests without moments, this calculation in HSE06 put 15 measured lines of elements past Ti too low by 0.4 to 2.8 eV, so only differences between one element's crystals should be set against measurements."}, "notes": ["The energies are the calculation's own, with no measured line to set their scale. In the supercell, the DFT code's search for a lower state of the electrons was off. Satellites, vibrations and surfaces are left out.", "The remaining notes are on the crystal's structure and ground state.", "A real form can lie above another if it is made at high pressure or temperature. DFT can also misrank two forms, as r²SCAN puts rutile above anatase, and hcp Co above bcc."], "caution": "Some of these results are doubtful; see the notes after them.", "structure": {"cell": {"a": 2.953, "c": 2.877}, "sites": [["Nb", "1a", 0, 0, 0], ["N", "1d", "1/3", "2/3", 0.5]], "relaxed_in": "r²SCAN", "starting_structure": "a calculated one from the Materials Project"}, "values": {"binding_energy_from_the_fermi_level_eV": 202.85, "counted_from": "the Fermi level"}, "ground_state": {"method": "r²SCAN", "program": "dft", "energy_above_hull_meV_per_atom": 6, "magnetic_order": "none"}, "notes_on_the_results": {"notes": ["The crystal has few states at the Fermi level, so the lifted electron may raise that level in the supercell, and the energy with it. In r²SCAN such crystals' lines lay up to 0.8 eV above those with the electron taken out.", "The same calculation in plain r²SCAN gives 204.14 eV. Part of that difference is the core's own, and alike in all of the element's crystals.", "The remaining notes are on the crystal's structure and ground state.", "The crystal lies 6 meV per atom above another structure of this formula, one built by analogy with a form of TaN, in space group P-62m."]}, "run_times": {"this_property": ["HSE06 single point (2 atoms, 12×12×12 k-mesh): 20 s on 16 vCPUs (AMD EPYC).", "HSE06 ΔSCF core-level binding energy from a ground state and a spin-polarised core-hole run (54 atoms, 4×4×4 k-mesh): 28 min on 32 vCPUs (Intel Xeon).", "r²SCAN single point (2 atoms, 12×12×12 k-mesh): 1 s on 4 vCPUs (AMD EPYC).", "r²SCAN ΔSCF core-level binding energy from a ground state and a spin-polarised core-hole run (54 atoms, 4×4×4 k-mesh): 48 s on 16 vCPUs (AMD EPYC).", "Together these used 15 vCPU-hours."]}}